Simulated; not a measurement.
{"formula": "Y3TiPd12", "space_group": "P4/mmm", "property": "orbital make-up of the electronic states", "method": {"name": "r²SCAN, with Löwdin's projections of the states", "program": "our DFT code", "known_error": "In our tests on 61 crystals, our DFT code and VASP agreed within 0.05 eV on a centre and 1 point on a share nine times in ten, but another choice of orbitals often changes a share by 10 to 60% of itself, and typically moves a centre by 0.1 eV, or by 0.3 for an early metal's d and 0.7 for a metal's p."}, "notes": ["Our DFT code projects the states on free atoms' orbitals, made orthogonal by Löwdin's method, and our own script averages over energy, so counts and shares are approximate.", "A shell's centre is the mean energy of the middle 80% of its filled states, over all its element's atoms, and its marks are the means around their 10% and 90% points. Its count includes its share of the bonds, so a formally empty shell has one too.", "Energies are from the Fermi level, and states are counted down to −12 eV, or −17 for Y 4d and Ti 3d. A shell may have gaps between its marks, so its centre is a mean and needn't be a level. Weight in a distant band can pull a mark far out, and the centre too.", "Densities of states are of both spins, and are converged to about 5%, except beside narrow peaks and in dips. Those at the Fermi level are averaged over about 0.1 eV, so beside a steep edge they take in its tail.", "The rest of the states lies in shells that aren't named, such as most elements' outer s, or in no orbital, as between the atoms. Most metals' empty p shells aren't projected on, so their neighbours' counts and shares take in part of that weight.", "The d shell of Y is wide enough to take in part of the neighbours' states, so its weight in the filled states and at the Fermi level can be too high."], "structure": {"cell": {"a": 4.044, "c": 16.191}, "sites": [["Y", "1a", 0, 0, 0], ["Y", "2g", 0, 0, 0.2556], ["Ti", "1b", 0, 0, 0.5], ["Pd", "1c", 0.5, 0.5, 0], ["Pd", "1d", 0.5, 0.5, 0.5], ["Pd", "2h", 0.5, 0.5, 0.2577], ["Pd", "4i", 0, 0.5, 0.1286], ["Pd", "4i", 0, 0.5, 0.3872]], "relaxed_in": "r²SCAN", "starting_structure": "a calculated one from the Alexandria database"}, "values": {"filled_shells": {"Y 4d": {"electrons_per_atom": 2.0, "centre_eV": -2.8, "lower_mark_eV": -4.5, "upper_mark_eV": -0.5}, "Ti 3d": {"electrons_per_atom": 2.6, "centre_eV": -2.5, "lower_mark_eV": -4.6, "upper_mark_eV": -0.4}, "Pd 4d": {"electrons_per_atom": 9.3, "centre_eV": -2.72, "lower_mark_eV": -4.3, "upper_mark_eV": -1.0}}, "states_at_the_fermi_level_per_eV_per_atom": 0.3, "mean_states_per_eV_per_atom_in_ranges_from_the_fermi_level": {"−1.5 to 0 eV": 0.96, "−0.3 to 0 eV": 0.55, "0 to 0.3 eV": 0.24, "0 to 1.5 eV": 0.41}, "shares_at_the_fermi_level_percent": {"Pd 4d": 32, "Y 4d": 19, "Ti 3d": 15, "the rest": 35}, "states_at_the_fermi_level_per_eV_per_atom_of_its_element": {"Y 4d": 0.31, "Ti 3d": 0.71, "Pd 4d": 0.13}}, "ground_state": {"method": "r²SCAN", "program": "our DFT code", "energy_above_hull_meV_per_atom": 3, "magnetic_order": "none"}, "notes_on_the_results": {"notes": ["Within 1.5 eV of the Fermi level the density of states, per eV and atom and averaged over about 0.1 eV, is highest (1.58) at the lower end of that range. Within 1.5 eV of the Fermi level it is lowest (0.12) at +0.70 eV."]}, "run_times": {"this_property": ["Our DFT code, r²SCAN single point with density of states (16 atoms, 243 k-points, 1,024-point k-mesh for the density of states): 35 s on 16 vCPUs (AMD EPYC)."]}}